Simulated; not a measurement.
{"formula": "SrSn3Se4", "space_group": "Pm", "property": "surface energy and band edges", "of": {"face": "(1 1 -1)", "terminations": ["Sn, with Se at 0.29 Å beneath it as cut", "Sn, with Se at 0.43 Å beneath it as cut"]}, "method": {"name": "r²SCAN+rVV10 on a slab", "program": "dft"}, "notes": ["The slab's two sides differ, so its energy and stress are their means, and any pair of numbers is in the order of the terminations.", "The slab is bare and stoichiometric. A learned potential (PET-OMat) chose its cut.", "The values leave out spin–orbit coupling."], "caution": "Some of these results are doubtful; see the notes after them.", "structure": {"cell": {"a": 4.446, "b": 4.222, "c": 11.818, "beta": 91.96}, "sites": [["Sr", "1a", 0, 0, 0], ["Sn", "1a", 0.2247, 0, 0.5064], ["Sn", "1b", 0.5238, 0.5, 0.7308], ["Sn", "1b", 0.7349, 0.5, 0.2398], ["Se", "1a", 0.3324, 0, 0.2499], ["Se", "1a", 0.9318, 0, 0.7358], ["Se", "1b", 0.4928, 0.5, 0.9598], ["Se", "1b", 0.8277, 0.5, 0.4642]], "relaxed_in": "r²SCAN+rVV10", "starting_structure": "a calculated one from the Open Quantum Materials Database", "slab": {"atoms": 48, "thickness_A": 17.9, "surface_cell": {"a": 6.13, "b": 12.55, "gamma": 104.8}}}, "values": {"mean_surface_energy_J_per_m2": null, "ionisation_energy_eV": null, "electron_affinity_eV": null}, "ground_state": {"method": "r²SCAN+rVV10", "program": "dft", "energy_above_hull_meV_per_atom": 31, "magnetic_order": "none"}, "notes_on_the_results": {"notes": ["As cut, the slab has an electric field inside, from a polar cut or from charge that passes between its sides, and it wasn't relaxed. Another termination of this face needn't have one. Such a field tilts a slab's levels, and makes its energy depend on its thickness. So its figures are unreliable, and none is given as a value.", "The cut breaks 5.4 Sn–Se (2.77 to 3.05 Å) and 2.7 Sr–Se (3.09 to 3.11 Å) bonds per nm², besides 5.4 Sn–Se (3.38 to 3.47 Å) and 1.3 Sn–Sn (3.61 Å) contacts, for the two new faces together.", "The remaining notes are on the crystal's structure and ground state.", "At its size, the gap in r²SCAN+rVV10 is typically 20 to 40% too narrow, by our tests, and can be under half the real one."], "on_the_method": {"known_error": "None applies, since it gives no value."}}, "run_times": {"this_property": ["The learned potential PET-OMat, first guess at the structure, which DFT may not use (8 atoms): 9 s on 4 vCPUs (Intel Xeon).", "The learned potential PET-OMat, screening and relaxations of candidate slabs, 4 runs (at most 128 atoms): from 49 s (1 face) to 2.4 min (13 faces) on 16 vCPUs (AMD EPYC), summing to 6.2 min.", "r²SCAN+rVV10 single point, 3 runs (cell with vacuum): from 19 s (16 atoms, 49 k-points) to 86 s (48 atoms, 15 k-points) on 16 vCPUs (AMD EPYC), summing to 2.1 min.", "r²SCAN+rVV10 single point, 9 runs: from 23 s (8 atoms, 147 k-points) to 3.9 min (8 atoms, 990 k-points) on 4 vCPUs, summing to 15 min.", "r²SCAN+rVV10 single point, 5 runs (48 atoms, cell with vacuum): from 5 s (15 k-points) to 9 s (45 k-points) on one H100 GPU, summing to 33 s.", "r²SCAN+rVV10 single point, 2 runs (48 atoms, cell with vacuum): 91 s (15 k-points) and 2.6 min (45 k-points) on 16 vCPUs (AMD EPYC).", "r²SCAN+rVV10 single point with band energies (8 atoms, 96 k-points, bands at 1 k-point): 19 s on 4 vCPUs (AMD EPYC).", "HSE06 single point with band energies (8 atoms, 72 k-points, bands at 4 k-points): 63 s on 16 vCPUs (AMD EPYC).", "r²SCAN+rVV10 single point with band energies (8 atoms, 72 k-points, bands at 1 k-point): 13 s on 4 vCPUs (AMD EPYC).", "Together these used 4.7 vCPU-hours and 33 s of an H100.", "These runs were for 7 cuts of its faces together."]}}